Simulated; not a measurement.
{"formula": "CsK2CeI6", "space_group": "R3", "property": "band gap", "method": {"name": "HSE06, without phonons or spin–orbit coupling", "program": "dft", "known_error": "We have no test on such magnets, and in our tests on 44 magnetic insulators of 3d metals HSE06 missed the measured gap by 0.7 eV on average."}, "notes": ["Spin–orbit coupling, which is left out, may narrow this gap.", "In our tests on 207 iodides, it took 0.2 eV off the gap in the median, and up to 0.5.", "Coordinates of k are in the reciprocal axes of the conventional cell.", "The remaining notes are on the crystal's structure and ground state.", "r²SCAN+U can choose the wrong magnetic order, or give one to a crystal that really has none."], "caution": "The crystal's structure or ground state is in some doubt; see the notes after the results.", "structure": {"cell": {"a": 8.843, "c": 23.456}, "sites": [["Cs", "3a", 0, 0, 0], ["K", "3a", 0, 0, 0.1974], ["K", "3a", 0, 0, 0.7161], ["Ce", "3a", 0, 0, 0.5186], ["I", "9b", 0.0432, 0.3556, 0.1117], ["I", "9b", 0.0755, 0.7037, 0.2705]], "relaxed_in": "r²SCAN+U (U = 1 eV on Ce)", "starting_structure": "a calculated one from the Alexandria database"}, "values": {"band_gap_eV": 4.4, "gap_type": "direct", "valence_top_at": "zone-boundary point k = (0.5, 0, 0.5)", "conduction_bottom_at": "zone-boundary point k = (0.5, 0, 0.5)", "least_direct_gap_eV": 4.4, "band_gap_with_spin_orbit_eV": null, "sizes_of_the_largest_moments_within_atomic_spheres_μB": {"Ce": 1.01}}, "ground_state": {"method": "r²SCAN+U", "program": "dft", "energy_above_hull_meV_per_atom": 34, "band_gap_eV": 2.11, "band_gap_with_spin_orbit_eV": 2.04, "magnetic_order": "ferromagnetic", "kind_of_order_is_decided_in_this_method": false}, "notes_on_the_results": {"notes": ["Both edges belong to the majority spin.", "The conduction bands are as low at the zone-boundary point k = (0, 0, 1.5), to within 0.01 eV.", "HSE06 with spin–orbit coupling isn't set up here for magnets. The change that the coupling makes in r²SCAN+U would leave a gap of 4.32 eV, but what it does to this partly filled shell there needn't hold in HSE06.", "The remaining notes are on the crystal's structure and ground state.", "The magnetic order is undecided, since the lowest states are too close to rank with confidence. The spins lie 8.8 Å or more apart and hardly couple, so they would be paramagnetic at all but the lowest temperatures."]}, "run_times": {"this_property": ["HSE06 single point with band energies (10 atoms, 16 k-points, bands at 2 k-points, spin-polarised): 3.5 min on 16 vCPUs (Intel Xeon)."]}}